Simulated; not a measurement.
{"formula": "CuInSe2", "space_group": "I-42d", "property": "the elastic constants, and the bulk, shear and Young's moduli", "method": {"name": "small strains, starting from the crystal as relaxed in r²SCAN+D4", "program": "our DFT code", "run_in": "r²SCAN+D4", "as_run": ["Our DFT code strained the relaxed crystal, in r²SCAN+D4."], "in_general": "The cell is strained slightly along each independent direction, its atoms are relaxed, and the elastic constants are read from the stresses, in the ground state's own method and magnetic order. The moduli are Hill's means for a dense polycrystal at 0 K. They say how a perfect crystal gives at first, and nothing of when it yields or breaks. Our DFT code, VASP or ABINIT gives the forces and stresses, and our own scripts fit the constants to them. Outside our DFT code they also relax the atoms, and they correct VASP's stress for its cutoff."}, "notes": ["Our DFT code strained the relaxed crystal, in r²SCAN+D4."], "values": {"bulk_modulus_in_GPa": 64, "shear_modulus_in_GPa": 23, "Young's_modulus_in_GPa": 62}, "structure": {"cell": {"a": 5.779, "c": 11.632}, "sites": [["Cu", "4a", 0, 0, 0], ["In", "4b", 0, 0, 0.5], ["Se", "8d", 0.2201, 0.25, 0.125]], "relaxed_in": "r²SCAN+D4", "starting_structure": "a measured one from the Crystallography Open Database"}, "notes_on_the_results": {"notes": ["Elastic constants in GPa (atoms relaxed under strains of about 2%, x along a and y in the plane of a and b): C₁₁ = 81.4, C₁₂ = 54.3, C₁₃ = 54.5, C₃₃ = 82.5, C₄₄ = 33.5, C₆₆ = 33.0.", "A polycrystal, by Hill's mean: bulk modulus 63.5 GPa, shear modulus 23.3 GPa, Young's modulus 62.3 GPa, Poisson's ratio 0.34.", "A scan of these strained cells with the program dftd4 found no sharp step in D4."]}, "run_times": {"this_calculation": ["Our DFT code, r²SCAN+D4 relaxation in a fixed cell for the elastic constants, 5 runs (8 atoms, 12×12×12 k-mesh): from 49 s (2 steps) to 6.1 min (6 steps) on 16 vCPUs, summing to 19 min.", "dftd4, D4 dispersion coefficients under strain (8 atoms): 1 s on 4 vCPUs (AMD EPYC).", "Together these used 5.0 vCPU-hours."]}}